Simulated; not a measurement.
{"formula": "Na3UF7", "space_group": "Cm", "property": "refractive index and optical absorption", "method": {"name": "r²SCAN+U by independent particles, moved to HSE06's gap, without excitons, local fields, phonons or spin–orbit coupling", "program": "dft", "known_error": "We have no test on magnets, and in our tests on 54 other crystals with direct gaps over 1.2 eV, it missed the refractive index measured below the gap by 3% on average."}, "notes": ["In a magnet one shift for all transitions is crude, and those within an ion's own shell, which colour many such crystals, are missing. Its magnetic order, with its orbitals, has less symmetry than the given structure, and so adds to any difference between polarisations. Domains, or warmth, would average that part out. With uranium, spin–orbit coupling could lower the edge by anything from almost nothing to about 1.2 eV, and no value from this spectrum is corrected for that. If p, d or f levels of uranium form a band edge, spin–orbit coupling mixes them, which can brighten a weak or forbidden transition, though not one that parity forbids, and can shrink the spread between polarisations. r²SCAN+U misplaces the f levels of uranium, so the transitions from or to them are unreliable.", "Spin–orbit coupling, which is left out, splits a partly filled f shell, and may change the gap and this spectrum markedly.", "The onsets share the error of HSE06's gap. We have no test on such magnets, and in our tests on four magnetic dioxides of actinides HSE06 missed the measured gap by 0.3 eV on average.", "Coordinates of k are in the reciprocal axes of the conventional cell.", "The remaining notes are on the crystal's structure and ground state.", "The ground state's moments on uranium are the spins alone, without the orbital moments that spin–orbit coupling brings. The real moments on uranium, and their order, may be quite different, or they may vanish.", "In our tests on UO₂, CeO₂ and CeF₃, the gap in r²SCAN+U was about 1 to 3 eV too narrow (against the measured gaps in Chen and Kaltsoyannis, J. Phys. Chem. C 126, 11426, 2022; Lukens et al., Chemical Science, 2023; and Itoh et al., Journal of Luminescence, 2009).", "With spin–orbit coupling a gap in r²SCAN+U is usually too narrow, so it needn't be nearer the real one than the gap without.", "r²SCAN+U can choose the wrong magnetic order, or give one to a crystal that really has none."], "caution": "Some of these results are doubtful; see the notes after them.", "values": {"refractive_index_at_long_wavelengths": 1.43, "electronic_permittivity": 2.04, "refractive_index_at_589_nm": 1.44, "refractive_index_at_589_nm_by_polarisation": {"at 19° from a": 1.43, "at 11° from b": 1.44, "at 18° from c": 1.45}, "birefringence_at_long_wavelengths": 0.017, "birefringence_at_589_nm": 0.018, "abbe_number": 69, "onset_of_direct_absorption_at_1_per_μm_eV": 4.84, "onset_above_band_gap_eV": 1.26, "onset_of_direct_absorption_at_10_per_μm_eV": 7.06, "direct_absorption_at_589_nm_per_μm": 0, "efficiency_of_an_ideal_solar_cell_0.5_μm_thick_by_direct_absorption_percent": 0.1}, "structure": {"cell": {"a": 7.677, "b": 8.149, "c": 6.431, "beta": 123.84}, "sites": [["Na", "2a", 0, 0, 0], ["Na", "4b", 0.0364, 0.2677, 0.5977], ["U", "2a", 0.49, 0, 0.0635], ["F", "2a", 0.1337, 0, 0.7652], ["F", "2a", 0.3537, 0, 0.292], ["F", "2a", 0.6638, 0, 0.8791], ["F", "4b", 0.19, 0.3159, 0.3541], ["F", "4b", 0.4044, 0.2413, 0.8597]], "relaxed_in": "r²SCAN+U (U = 1 eV on uranium)", "starting_structure": "a calculated one from the Alexandria database"}, "ground_state": {"method": "r²SCAN+U", "program": "dft", "energy_above_hull_meV_per_atom": 50, "magnetic_order": "ferromagnetic", "kind_of_order_is_decided_in_this_method": false}, "notes_on_the_results": {"notes": ["Every transition is moved up by 1.55 eV, which makes the least direct gap 3.58 eV, as in HSE06. That is also its band gap, to within 0.02 eV.", "The transition across r²SCAN+U's least direct gap, at the zone-boundary point k = (0, 1, 0), is forbidden or nearly so: its Kane energy 2|p|²/m is under 0.01 eV. No transition at that point up to 3.0 eV higher has a mean Kane energy of 1 eV.", "Direct absorption that is under 1 per μm, but can still matter in a thick piece, begins at the least direct gap of 3.58 eV.", "Some polarisation reaches 1 per μm at 4.72 eV, but from 4.91 to 6.35 eV none does, and only at 6.73 eV do they all. The first polarisation lies at 34° from b and the last at 13° from c, 76° apart. In between, the strongest absorption falls back to 0.00 per μm, at 5.04 eV.", "Up to 11 eV, the mean ε₂, smoothed by 0.1 eV, has peaks of 0.60 at 7.2 eV and 1.1 at 10.1 eV.", "A weaker band lies below the main absorption, and the onset at 1 per μm may be either's.", "The remaining notes are on the crystal's structure and ground state.", "The magnetic order is undecided, since the lowest states are too close to rank with confidence.", "An order of the f orbitals strains the crystal by up to 0.5% and shifts atoms by up to 0.06 Å, which is averaged out in the structure that is given."]}, "run_times": {"this_property": ["HSE06 single point with band energies, 2 runs (11 atoms, 48 k-points, bands at 4 k-points, spin-polarised): 4.8 to 5.0 min each on 16 vCPUs (Intel Xeon).", "PBEsol+U single point, 2 runs (11 atoms, 3×3×3 k-mesh, spin-polarised): 15 to 55 s each on 4 vCPUs (Intel Xeon).", "PBEsol+U search for the lowest filling of the orbitals (11 atoms, 3×3×3 k-mesh, spin-polarised, light settings): 87 s on 4 vCPUs (Intel Xeon).", "r²SCAN+U single point with independent-particle optics, 2 runs (11 atoms, 288 k-points, spin-polarised): 3.1 min (1 k-point for the optics, 29 empty bands) and 12 min (48 empty bands, k·p interpolation between the k-points) on 16 vCPUs (Intel Xeon).", "Together these used 6.7 vCPU-hours."]}}